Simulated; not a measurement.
{"material": "amorphous Ge₃₇Si₁₈Se₄₅", "nominal_atomic_percent": {"Ge": 37.0, "Se": 45.0, "Si": 18.0}, "how_its_cells_were_made": "A learned potential (a NEP) cooled 6 melts of about 100 atoms (starting temperature 1200 K) at 0.7 K/ps, under 0.3 GPa, and another, PET-MAD, annealed them. VASP, in r²SCAN+rVV10 without spin, then relaxed each glass's atoms and volume at 0 K. The melts were cooled under a load, which was chosen to bring six trial glasses near their measured densities. So fast a quench leaves more disorder than a real glass has, and the composition may really crystallise or unmix.", "cell": "Number 1 of 6. One cell's values scatter about the glass's.", "atoms_in_the_cell": {"Ge": 37, "Se": 45, "Si": 18}, "structure": {"method": "A learned potential's quench, last relaxed in r²SCAN+rVV10 by our DFT code.", "cubic_cell_side_angstrom": 13.924, "positions_angstrom": {"Ge": [[6.44, 13.48, 11.56], [8.84, 13.2, 10.67], [13.62, 4.17, 12.95], [10.98, 3.29, 9.99], [5.87, 11.32, 12.68], [13.5, 13.26, 5.01], [3.6, 5.22, 8.43], [7.27, 8.51, 1.29], [9.26, 4.9, 12.96], [4.37, 3.14, 11.79], [6.13, 1.71, 12.74], [4.85, 5.34, 10.75], [8.96, 7.22, 7.71], [1.51, 5.03, 0.75], [4.96, 9.93, 0.9], [1.91, 11.51, 12.48], [11.57, 4.36, 7.86], [5.14, 12.82, 9.57], [1.26, 5.47, 3.37], [7.68, 6.85, 13.31], [3.8, 13.91, 7.73], [1.33, 4.25, 9.1], [3.84, 4.33, 0.04], [0.71, 2.86, 11.07], [8.1, 3.03, 5.19], [4.08, 8.25, 13.11], [5.05, 12.94, 1.89], [5.32, 6.16, 13.0], [3.06, 9.57, 11.27], [8.2, 10.52, 12.71], [6.43, 0.94, 4.36], [11.5, 4.9, 11.76], [9.13, 1.75, 10.51], [9.78, 8.09, 10.0], [6.9, 6.58, 6.37], [7.89, 11.57, 4.16], [13.45, 8.75, 10.27]], "Se": [[9.47, 9.3, 6.59], [8.83, 10.32, 1.05], [10.09, 11.84, 12.1], [0.93, 11.7, 3.94], [7.2, 4.99, 9.98], [12.59, 9.94, 8.38], [12.21, 11.42, 1.14], [2.52, 5.29, 5.61], [4.52, 3.05, 1.98], [5.7, 10.42, 4.11], [6.23, 4.2, 6.41], [12.85, 4.88, 4.0], [4.35, 2.77, 8.73], [9.68, 1.25, 13.88], [13.5, 10.61, 11.9], [13.68, 13.15, 7.38], [0.44, 1.34, 4.02], [2.66, 0.58, 13.67], [11.34, 8.03, 13.38], [4.98, 7.88, 6.8], [12.53, 8.7, 3.85], [6.84, 13.1, 6.14], [9.17, 12.08, 8.54], [10.73, 1.84, 3.24], [3.4, 11.5, 6.91], [12.77, 1.52, 9.99], [2.35, 8.91, 4.6], [2.68, 13.52, 10.09], [8.51, 7.92, 3.28], [10.13, 5.5, 6.4], [13.47, 5.71, 8.23], [7.81, 4.38, 3.23], [1.4, 2.58, 7.33], [7.89, 1.63, 8.44], [6.46, 8.82, 9.76], [4.94, 6.77, 3.11], [7.43, 13.55, 2.52], [1.76, 8.24, 9.68], [11.66, 2.24, 6.5], [10.48, 4.86, 1.13], [1.8, 7.27, 13.52], [13.19, 2.23, 0.45], [4.06, 13.92, 4.11], [11.38, 12.3, 4.49], [2.21, 10.76, 0.97]], "Si": [[11.73, 7.25, 11.19], [3.7, 7.11, 5.04], [0.98, 8.84, 1.09], [7.98, 8.44, 11.49], [13.48, 1.42, 7.76], [10.28, 10.03, 8.63], [6.5, 3.39, 8.56], [5.1, 10.54, 10.52], [0.74, 7.92, 3.27], [12.57, 2.69, 4.28], [11.06, 2.69, 1.1], [8.33, 2.65, 12.64], [4.89, 12.09, 5.36], [4.76, 1.17, 0.71], [7.04, 6.38, 3.98], [12.96, 9.59, 13.92], [2.67, 1.47, 11.54], [12.78, 10.9, 3.3]]}}, "density": {"method": "The volume that VASP's r²SCAN+rVV10 gave after the learned potential's quench.", "known_error": "It was about 4% under the measured density in 32 chalcogenide glasses and films.", "g_per_cm3": 4.15}, "thermal_conductivity": {"method": "Calculated by the harmonic theory of Allen and Feldman, in r²SCAN+rVV10 without spin, by our plane-wave PAW DFT code. That relaxed the cell's atoms again at its volume, to 0.003 eV/Å, and found its force constants by perturbation theory, at 300 eV and Γ. They were interpolated to 4×4×4 wavevectors. The long-ranged forces of the Born charges are left out in this cell, and the levels there are smeared by 0.05 eV. A mode's diffusivity sums its couplings to the others by the heat flux, and we gave that sum's delta function a Gaussian's standard deviation of 0.5 meV, which is four spacings of the lower half of the modes. The modes have Bose–Einstein statistics, and the structure is frozen at every temperature. Anharmonicity, the long free paths of sound waves, any electrons' heat and a film's interfaces are left out.", "known_error": "It usually reads low, and it failed its check on changes. For about 35 chalcogenide glasses and films at room temperature, it gave a median of about 0.75 of the measured value, and 0.6 to 1.15 for eight in ten. Most bulk selenides read about 0.7, as did Ge₂Sb₂Te₅, the best-measured film, while one laboratory's films and two Te-rich glasses mostly read high. It followed the changes among bulk Ge–Ga–Se glasses, but among like tellurides it did worse than assuming none. Other temperatures are unchecked, and many such glasses soften or crystallise below 600 K.", "at_300_k_w_per_m_k": 0.192, "along_x_y_and_z_at_300_k_w_per_m_k": [0.183, 0.202, 0.192], "by_temperature_w_per_m_k": {"100 K": 0.168, "150 K": 0.182, "200 K": 0.188, "250 K": 0.191, "300 K": 0.192, "400 K": 0.194, "500 K": 0.195, "600 K": 0.196}, "notes_on_the_results": {"cautions": ["Its response to a field was very uneven, or off by over 10% by the program's estimate, so it was run again without the field."]}}, "run_times": ["r²SCAN+rVV10 relaxation, perturbation theory with a field and Allen–Feldman sums in our DFT code (100 atoms): 806 s on 16 vCPUs (AMD EPYC).", "r²SCAN+rVV10 relaxation, perturbation theory and Allen–Feldman sums in our DFT code (100 atoms): 730 s on 16 vCPUs (AMD EPYC)."]}